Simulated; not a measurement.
{"conductor": "TaC (rock salt)", "boundary": "Σ51 (551)[1-10] symmetric tilt boundary", "disorientation_deg": 16.1, "series": ["The resistance of grain boundaries in TaC (rock salt): symmetric tilt about [1-10]", "The resistance of the Σ51 (551)[1-10] symmetric tilt boundary in cubic conductors"], "method": "Landauer transmission at zero bias between two semi-infinite perfect crystals, from plane-wave PAW DFT in our DFT code, in r²SCAN, PBEsol, LAK (the meta-GGA of Lebeda, Aschebrock and Kümmel) and PBEsol+SOC (with spin–orbit coupling), all on one structure. The junction's potential comes from a slab of 174 atoms, with about 15 Å or more of each crystal, k-points that span 57 Å or more, Fermi–Dirac occupations at 300 K and no search for lower electronic states. Each crystal's potential comes from a bulk run of its own. The plane waves fade out smoothly around 390 eV in r²SCAN, 390 eV in PBEsol, 570 eV in LAK and 390 eV in PBEsol+SOC. The conductance per area, G, is averaged over the electrons' energies at 300 K, with the atoms at rest, and is summed over 467 inequivalent k-points in r²SCAN, which the program refined. With G₁ and G₂ the perfect crystals' ballistic conductances, the specific resistance is 1/G − (1/G₁ + 1/G₂)/2, a formula that takes the arriving electrons' directions to be randomised. 1 fΩ m² is 10⁻¹⁵ Ω m². In r²SCAN, PBEsol, LAK and PBEsol+SOC we left out the program's second self-consistent run, at 300 K and on refined k-points.", "structure_found_by": "The clean boundary is flat, ordered and at 0 K. 1,693 trials on interatomic potentials, ranked by the learned potential PET-MAD, proposed its forms, at the crystal's own composition. r²SCAN relaxed the best in a periodic bicrystal, whose boundaries are about 13 Å apart, and this is the lowest that ended soundly, or the simplest that ties with it. It was then set between two perfect crystals at r²SCAN's lattice, which were held at the offset of that bicrystal's grains, and r²SCAN relaxed the 25 Å between them again, in a slab with about 7 Å or more of each.", "tests": "On 15 ordered grain boundaries in 11 conductors, 25 Å of each crystal in the slab changed the resistance by at most 0.5%. Relaxing a region about 10 Å thicker around each of those boundaries changed its resistance by at most 2%. As a second code, SIESTA with TBtrans repeated 200 of our smaller ordered boundaries in PBEsol, on the same structures and by the same formula. Of those, 95 had a guest, and 183 were drawn at random. It gave no result on 2 more. Our DFT code's whole resistance differed from SIESTA's by a median 1.3%, and by at most 20%.", "lab_check": "We found no usable measurement of the resistance of a boundary or fault in such a compound. On elemental metals' clean boundaries this method missed its lab check, as in earlier studies, since real polycrystals resisted up to several times as much.", "doubts": ["Some of these results are doubtful; see the notes after them."], "results": {"r²SCAN": {"specific_resistance_fOhm_m2": 0.891, "conductance_per_fOhm_m2": 0.5536, "perfect_crystal's_ballistic_conductance_per_fOhm_m2": 1.09, "percent_of_channels_reflected": 49.3, "program's_estimate_of_the_k_sum's_error_in_the_conductance_percent": 0.8}, "PBEsol": {"specific_resistance_fOhm_m2": 0.899, "conductance_per_fOhm_m2": 0.5506, "perfect_crystal's_ballistic_conductance_per_fOhm_m2": 1.09, "percent_of_channels_reflected": 49.5, "program's_estimate_of_the_k_sum's_error_in_the_conductance_percent": 0.8}, "LAK": {"specific_resistance_fOhm_m2": 0.86, "conductance_per_fOhm_m2": 0.5648, "perfect_crystal's_ballistic_conductance_per_fOhm_m2": 1.1, "percent_of_channels_reflected": 48.6, "program's_estimate_of_the_k_sum's_error_in_the_conductance_percent": 0.8}, "PBEsol+SOC": {"specific_resistance_fOhm_m2": 0.902, "conductance_per_fOhm_m2": 0.5487, "perfect_crystal's_ballistic_conductance_per_fOhm_m2": 1.09, "percent_of_channels_reflected": 49.5, "program's_estimate_of_the_k_sum's_error_in_the_conductance_percent": 0.9}}, "range_across_methods_as_percent_of_their_mean": 4.7, "resistivity_that_one_such_boundary_across_a_line_every_10_nm_would_add_uOhm_cm": {"r²SCAN": 8.91, "PBEsol": 8.99, "LAK": 8.6, "PBEsol+SOC": 9.02}, "copper_calculated_likewise": {"boundary": "Σ5 (210)[001] symmetric tilt boundary", "specific_resistance_fOhm_m2": {"r²SCAN": 0.142, "PBEsol": 0.14, "LAK": 0.146}, "this_boundary's_over_that": {"r²SCAN": 6.3, "PBEsol": 6.4, "LAK": 5.9}}, "the_boundary": {"about": "In r²SCAN, for the clean boundary in the periodic bicrystal. A bond joins unlike atoms within 2.79 Å. An atom is disturbed if its neighbours lie, as a root mean square, over a tenth of the shortest bond from their places in either grain.", "lattice_constants_A": [4.462, 4.462, 4.462], "energy_J_m2": 1.937, "excess_volume_A3_per_A2": 0.23, "repeat's_area_A2": 35.5, "the_boundary's_plane_is": "no mirror or glide plane", "disturbed_atoms_per_nm2": 42.2, "net_bonds_missing_per_nm2": 11.3, "shortest_distances_A": {"bicrystal": {"C–C": 1.41, "C–Ta": 2.09, "Ta–Ta": 2.76}, "bulk": {"C–C": 3.16, "C–Ta": 2.23, "Ta–Ta": 3.16}}}, "its_electrons": {"method": "r²SCAN", "percent_reflected_at_0.15_eV_below_the_Fermi_level_at_it_and_0.15_eV_above": [51, 49, 48], "least_and_most_Bader_charge_e": {"between_the_crystals": {"C": [-2.05, -1.16], "Ta": [1.44, 2.04]}, "in_the_lower_crystal": {"C": -2.01, "Ta": 2.01}}}, "structure": {"repeat_in_the_plane_A": [[3.155, 0.0, 0.0], [1.5775, 11.2657, 0.0]], "lower_crystal": {"fills_the_heights_below_A": 0.317, "vectors_A": [[-3.155, 0.0, 0.0], [-1.5775, -11.2657, 0.0], [0.0, -4.4179, 0.6248]], "atoms_A": [["Ta", 1.578, 2.341, 6.409], ["C", 1.578, 0.574, 9.845]]}, "atoms_between_A": [["C", 3.155, 10.516, 0.468], ["Ta", 3.155, 8.312, 0.803], ["C", 3.155, 6.091, 1.091], ["Ta", 3.155, 3.88, 1.409], ["C", 3.155, 1.677, 1.729], ["Ta", 1.578, 10.741, 2.012], ["C", 1.578, 8.525, 2.333], ["Ta", 1.578, 6.303, 2.644], ["C", 1.578, 4.102, 2.976], ["Ta", 1.578, 1.901, 3.301], ["C", 3.155, 10.958, 3.595], ["Ta", 3.155, 8.741, 3.879], ["C", 3.155, 6.528, 4.202], ["Ta", 3.155, 4.324, 4.544], ["C", 3.155, 2.126, 4.868], ["Ta", 1.578, 11.189, 5.174], ["C", 1.578, 8.965, 5.429], ["Ta", 1.578, 6.739, 5.755], ["C", 1.578, 4.539, 6.131], ["Ta", 1.578, 2.345, 6.422], ["C", 1.578, 0.153, 6.731], ["Ta", 3.155, 9.213, 6.975], ["C", 3.155, 6.959, 7.273], ["Ta", 3.155, 4.718, 7.732], ["C", 3.155, 2.569, 8.084], ["Ta", 3.155, 0.405, 8.273], ["C", 1.578, 9.413, 8.497], ["Ta", 1.578, 7.17, 8.789], ["C", 1.578, 4.961, 9.284], ["Ta", 1.578, 2.796, 9.775], ["C", 1.578, 0.591, 9.89], ["Ta", 3.155, 9.667, 10.031], ["C", 3.155, 7.397, 10.281], ["Ta", 3.155, 5.173, 10.821], ["C", 3.155, 3.002, 11.448], ["Ta", 3.155, 0.722, 11.503], ["C", 1.578, 9.802, 11.55], ["Ta", 1.578, 7.635, 11.629], ["C", 1.578, 5.75, 12.551], ["Ta", 3.155, 9.809, 13.083], ["C", 1.578, 0.785, 13.107], ["Ta", 1.578, 3.049, 13.075], ["C", 1.578, 5.151, 13.839], ["Ta", 1.578, 7.314, 14.363], ["C", 1.578, 9.589, 14.575], ["Ta", 3.155, 0.595, 14.711], ["C", 3.155, 2.758, 14.903], ["Ta", 3.155, 4.871, 15.406], ["C", 3.155, 7.158, 15.766], ["Ta", 3.155, 9.389, 16.05], ["C", 1.578, 0.337, 16.298], ["Ta", 1.578, 2.522, 16.588], ["C", 1.578, 4.712, 16.935], ["Ta", 1.578, 6.919, 17.302], ["C", 1.578, 9.153, 17.627], ["Ta", 3.155, 0.116, 17.879], ["C", 3.155, 2.304, 18.158], ["Ta", 3.155, 4.493, 18.474], ["C", 3.155, 6.711, 18.855], ["Ta", 3.155, 8.941, 19.174], ["C", 3.155, 11.143, 19.441], ["Ta", 1.578, 2.083, 19.737], ["C", 1.578, 4.284, 20.062], ["Ta", 1.578, 6.489, 20.406], ["C", 1.578, 8.703, 20.716], ["Ta", 1.578, 10.923, 21.014], ["C", 3.155, 1.861, 21.309], ["Ta", 3.155, 4.058, 21.647], ["C", 3.155, 6.271, 21.958], ["Ta", 3.155, 8.483, 22.269], ["C", 3.155, 10.696, 22.575], ["Ta", 1.578, 1.633, 22.892], ["C", 1.578, 3.843, 23.194], ["Ta", 1.578, 6.053, 23.527], ["C", 1.578, 8.263, 23.832], ["Ta", 1.578, 10.472, 24.127], ["C", 3.155, 1.416, 24.445], ["Ta", 3.155, 3.632, 24.734]], "upper_crystal": {"fills_the_heights_above_A": 24.915, "vectors_A": [[3.155, 0.0, 0.0], [1.5775, 11.2657, 0.0], [0.0, 4.4179, 0.6248]], "atoms_A": [["Ta", 3.155, 8.925, 19.136], ["C", 3.155, 10.692, 22.572]]}}, "notes_on_the_results": {"doubts": ["In the transmission's longer slab r²SCAN leaves a force of 0.34 eV/Å on a relaxed atom."]}, "run_times": ["r²SCAN relaxation between two leads, in our DFT code (122 atoms): 283 s on 32 vCPUs (AMD EPYC).", "r²SCAN transmission in our DFT code (174 atoms): 159 s on one H100.", "PBEsol transmission in our DFT code (174 atoms): 102 s on one H100.", "LAK transmission in our DFT code (174 atoms): 203 s on one H100.", "PBEsol+SOC transmission in our DFT code (174 atoms): 538 s on one H100."]}